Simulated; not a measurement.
{"formula": "Y6CoI10", "space_group": "P-1", "property": "relaxed structure and formation energy", "method": {"name": "r²SCAN+rVV10", "program": "our DFT code", "known_error": "On compounds with a large volume per atom in our tests, it missed measured formation enthalpies by 0.06 eV per atom and volumes by 1.7% on average. Its competing phases and elements may have used any of our builds. Put on one zero, their energies agreed within 0.13 meV per atom in nine of ten, but about one magnetic run in fifty ended in another state."}, "notes": ["A learned potential took the relaxation's first steps, and DFT finished it. No distortion of lower symmetry was looked for, except any that an order of spins or orbitals brings, so the crystal may be unstable against one.", "The values with spin–orbit coupling rest on a further run, with no atom moved and the spins started along c. All the others leave it out. In our tests on six compounds, our DFT code and VASP differed by 0.01 eV per atom on average in the coupling's effect on the formation energy.", "The hull is built from a list of measured and predicted phases of these elements, in the same method. Most of those were relaxed by a learned potential and then loosely by DFT, which in a few left the potential's cell as it was.", "In our tests the cohesive energies of 22 transition metals missed by 0.4 eV per atom on average, and a compound carries its elements' errors in proportion.", "A label such as Y1 counts that element's sites, in the structure's order.", "Our list of phases has no other structure of this formula, so none was compared.", "Without a U, the gap in r²SCAN+rVV10 of a compound with moments on an open d shell can be several times too narrow.", "r²SCAN+rVV10 can choose the wrong magnetic order, or give one to a crystal that really has none."], "caution": "Some of these results are doubtful; see the notes after them.", "values": {"formation_energy_eV_per_atom": -1.382, "energy_above_hull_meV_per_atom": 1, "cohesive_energy_eV_per_atom": 4.06, "band_gap_eV": 0.33, "gap_is_direct": false, "least_direct_gap_eV": 0.37, "density_g_per_cm3": 5.03, "volume_Å3_per_atom": 36.12, "magnetic_order": "ferrimagnetic", "kind_of_order_is_decided_in_this_method": false, "net_moment_μB_per_formula_unit": 1.0, "formation_energy_with_spin_orbit_eV_per_atom": -1.366, "band_gap_with_spin_orbit_eV": 0.33, "dimensions_of_bonding": 3, "is_polar": false, "nearest_neighbours_Å": {"Y–Co": 2.54, "Y–I": 3.0}, "neighbours": {"Y1, Y2 and Y3": "1 Co at 2.54 to 2.68 Å, 5 I at 3.00 to 3.33 Å and 4 Y at 3.63 to 3.84 Å", "Co": "6 Y (2 at 2.54, 2 at 2.67 and 2 at 2.68 Å) [octahedron]", "I1, I2 and I3": "3 Y at 3.09 to 3.33 Å", "I4": "2 Y at 3.00 and 3.04 Å (74° apart)", "I5": "4 Y (1 at 3.17, 1 at 3.18 and 2 at 3.19 Å)"}, "lowest_mixture_of_other_formulas": [{"formula": "Y7CoI12", "space_group": "R-3", "share_of_atoms": 0.941, "formation_energy_eV_per_atom": -1.407, "structure_is_by_analogy": true}, {"formula": "Y4CoI5", "space_group": "C2/m", "share_of_atoms": 0.039, "formation_energy_eV_per_atom": -1.193, "structure_is_by_analogy": true}, {"formula": "Y2Co2I", "space_group": "P6_3/mmc", "share_of_atoms": 0.02, "formation_energy_eV_per_atom": -0.592, "structure_is_from": "the Materials Project"}], "energy_above_that_mixture_meV_per_atom": 1}, "structure": {"cell": {"a": 7.581, "b": 9.44, "c": 9.558, "alpha": 107.65, "beta": 97.23, "gamma": 104.99}, "sites": [["Y", "2i", 0.0295, 0.7266, 0.9195], ["Y", "2i", 0.113, 0.0401, 0.7577], ["Y", "2i", 0.3517, 0.1257, 0.1661], ["Co", "1a", 0, 0, 0], ["I", "2i", 0.0872, 0.3741, 0.8164], ["I", "2i", 0.2112, 0.7325, 0.6447], ["I", "2i", 0.2699, 0.0918, 0.4679], ["I", "2i", 0.3591, 0.4607, 0.2772], ["I", "2i", 0.451, 0.8084, 0.0934]], "relaxed_in": "r²SCAN+rVV10", "before_relaxation": {"source": "a calculated one from the Materials Project", "space_group": "P-1", "cell": {"a": 7.663, "b": 9.539, "c": 9.661, "alpha": 107.45, "beta": 97.05, "gamma": 104.7}, "sites": [["Y", "2i", 0.0313, 0.7296, 0.9205], ["Y", "2i", 0.1136, 0.0418, 0.76], ["Y", "2i", 0.3467, 0.1232, 0.1646], ["Co", "1a", 0, 0, 0], ["I", "2i", 0.0864, 0.373, 0.8194], ["I", "2i", 0.2178, 0.7389, 0.6508], ["I", "2i", 0.2632, 0.0905, 0.465], ["I", "2i", 0.352, 0.4545, 0.2734], ["I", "2i", 0.4518, 0.8107, 0.0915]]}}, "notes_on_the_results": {"notes": ["Through its 5 I, Y1 shares edges with 2 Y, and corners with 6 Y (Y–I–Y 72 to 172°). Through its 5 I, Y2 shares edges with 2 Y, and corners with 7 Y (Y–I–Y 73 to 172°). Through its 5 I, Y3 shares edges with 3 Y, and corners with 5 Y (Y–I–Y 72 to 171°). That count leaves out Co.", "The formation energy is relative to hcp Y (ferromagnetic in r²SCAN+rVV10, unlike the real metal; the moments lower that metal by about 40 meV per Y atom), ferromagnetic fcc Co (lower in r²SCAN+rVV10 than its usual form) and solid I₂.", "The magnetic order is undecided, since the lowest states are too close to rank with confidence.", "The gap depends on the order: in r²SCAN+rVV10 and on the same k-points, another state, with opposed spins and no net moment, has a gap that is 0.10 eV wider.", "The band gap is indirect, from the zone-boundary point k = (0.5, −0.5, 0) to a point near k = (0.12, 0.23, 0.05). Both edges of the gap belong to the minority spin. The least direct gap within one spin lies at a point near k = (−0.24, 0.12, 0.01). Here k is in the reciprocal axes of the conventional cell.", "Spin–orbit coupling changes the gap by at most a third, and on average narrows the direct gaps by under a third of the least one, so the bands are taken not to be inverted by it."]}, "run_times": {"relaxation_and_ground_state": ["The learned potential PET-OMat, first guess at the structure, which DFT may not use (17 atoms): 8 s on 4 vCPUs (Intel Xeon).", "Our DFT code, r²SCAN+rVV10 single point, 23 runs: from 11 s (17 atoms, 36 k-points, light settings) to 2.3 min (34 atoms, 24 k-points, spin-polarised, light settings) on 16 vCPUs, summing to 17 min.", "Our DFT code, r²SCAN+rVV10 relaxation, 3 runs (spin-polarised): from 88 s (17 atoms, 80 k-points, 2 steps) to 3.2 min (34 atoms, 40 k-points, 2 steps) on 16 vCPUs, summing to 6.5 min.", "Our DFT code, r²SCAN+rVV10 single point with band energies, 4 runs (17 atoms, spin-polarised): from 55 s (36 k-points, bands at 21 k-points) to 98 s (80 k-points, bands at 153 k-points) on 16 vCPUs (AMD EPYC), summing to 5.3 min.", "Our DFT code, r²SCAN+rVV10+SOC single point with band energies, 2 runs (17 atoms, 36 k-points): 12 min (bands at 21 k-points) and 55 min (with a search for the band edges over many further k-points) on 16 vCPUs (AMD EPYC).", "Together these used 26 vCPU-hours."]}}